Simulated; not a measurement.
{"formula": "Ga7AlSb8", "space_group": "F-43m", "property": "point defect", "of": {"defect": "Ga on Al's site"}, "method": {"name": "HSE06 supercell at one k-point, with the atoms relaxed from where r²SCAN+rVV10 left them after a search in PBEsol, and corrected for its size, with r²SCAN+rVV10's changes of energy in a larger supercell of 128 atoms", "program": "VASP 6.6.1, with our DFT code for the band gap and the permittivities, and pydefect 0.10.1 for the correction", "known_error": "This sort of defect wasn't checked systematically, but donors' levels deeper than 0.1 eV were 0.3 eV from measured ones on average, and anion vacancies' 0.5 eV; those tests had no larger supercell and no relaxation in the hybrid."}, "notes": ["Charges from +2 to −2 were calculated, in a supercell of 64 atoms whose images lie 12.2 Å apart. There, at one mean-value k-point, away from Γ, VASP relaxed 14 defect structures with PBEsol, and then, with r²SCAN+rVV10, the best at each charge that the defect held. A relaxation stops, often at its first step in the second functional, once it is predicted to gain under 4 meV more in the first or 8 meV in the second, and that gain is counted. One that runs out of steps may have up to 50 meV left. The size correction (after Kumagai and Oba) uses a static permittivity of 15.6.", "An electron that might trap itself beside it wasn't sought. Only the nearest neighbours are listed, so longer bonds may be left out.", "The remaining notes are on the crystal's structure and ground state.", "Without spin–orbit coupling, a narrow gap in r²SCAN+rVV10 of a compound of Sb, Te, Hg or Tl can be too wide as well as too narrow.", "With spin–orbit coupling a gap in r²SCAN+rVV10 is usually too narrow, so it needn't be nearer the real one than the gap without."], "structure": {"cell": {"a": 12.222}, "sites": [["Ga", "4a", 0, 0, 0], ["Ga", "24g", 0.0002, 0.25, 0.25], ["Al", "4b", 0.5, 0.5, 0.5], ["Sb", "16e", 0.3746, 0.3746, 0.3746], ["Sb", "16e", 0.875, 0.875, 0.875]], "relaxed_in": "r²SCAN+rVV10", "starting_structure": "an ordered model of a disordered alloy, made by putting other elements into a structure from the Materials Project or the Crystallography Open Database and relaxing it with the learned potential PET-OMat"}, "values": {"host_band_gap_eV": 0.93, "stable_charges": [0], "transition_levels": []}, "ground_state": {"method": "r²SCAN+rVV10", "program": "our DFT code", "energy_above_hull_meV_per_atom": 1, "magnetic_order": "none"}, "notes_on_the_results": {"notes": ["VASP then relaxed the perfect cell and one of the defect's structures in HSE06, on the same lattice but without dispersion forces. The perfect cell's atoms hardly moved. The valence-band top is the perfect cell's highest level, moved by r²SCAN's step from its k-point to the true top, and the gap of 0.9 eV is HSE06's by our DFT code. These values leave out spin–orbit coupling, which narrows the ground state's gap by 0.21 eV.", "With r²SCAN+rVV10, VASP also relaxed the states that are stable or nearly so in a larger supercell, of 128 atoms whose images lie 17.3 Å apart, and corrected them likewise. That changed their energies by 0.00 eV at 0. HSE06 wasn't run in that cell, and its energies at those charges are given the same changes.", "The defect is neutral at every Fermi level, with no level found in the gap. No positive state was found to be stable in the gap. No negative state was found to be stable in the gap.", "Counting from the valence-band top, the study from r²SCAN+rVV10's energies, in the same gap, has no level in the gap.", "At a charge of 0, it has 4 Sb at 2.64 Å, where Al had 4 Sb at 2.65 Å.", "The defect's own relaxation in HSE06 gained 0.00 eV at 0."]}, "run_times": {"this_property": ["Our DFT code, r²SCAN single point, 2 runs (16 atoms): 11 s (3×3×3 k-mesh) and 19 s (5×5×5 k-mesh) on 4 vCPUs (AMD EPYC).", "Our DFT code, r²SCAN single point with band energies (16 atoms, 4×4×4 k-mesh, bands at 32 k-points): 13 s on 16 vCPUs (AMD EPYC).", "Our DFT code, r²SCAN single point with band energies, 3 runs (16 atoms, 4×4×4 k-mesh): from 15 s (bands at 4 k-points) to 25 s (bands at 11 k-points) on 4 vCPUs (AMD EPYC), summing to 61 s.", "Our DFT code, HSE06 single point with band energies (16 atoms, 4×4×4 k-mesh, bands at 1 k-point): 1.8 min on 16 vCPUs (AMD EPYC).", "Our DFT code, r²SCAN DFPT Γ-point phonons, permittivity and Born charges with their ground state (16 atoms, 5×5×5 k-mesh, further k-points of its own for the field's response): 2.7 min on 16 vCPUs (AMD EPYC).", "pydefect, finite-size charge corrections, 11 runs: 2 to 3 s each on 4 vCPUs (Intel Xeon), summing to 29 s.", "Its runs, timed or not, include those on the perfect crystal, and the semilocal search for the defect's structures."]}}